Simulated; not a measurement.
{"formula": "La2WO6", "space_group": "P2_12_12_1", "property": "point defect", "of": {"defect": "O vacancy", "site": ["O", "4a", 0.1747, 0.3042, 0.2485]}, "method": {"name": "r²SCAN supercell at one k-point, searched from several starting structures in PBEsol, corrected for its size, and set against HSE06's band edges", "program": "VASP 6.6.1, with our DFT code for the band edges and the permittivity, and pydefect 0.10.1 for the correction", "known_error": "Seven anion vacancies' levels were 0.6 eV from measured ones on average; formation energies were 0.5 eV off for Schottky and Frenkel pairs, nearly all in halides, and a like calculation of neutral oxygen vacancies was 0.8 eV off."}, "notes": ["The remaining notes are on the crystal's structure and ground state.", "In a wide-gap oxide of Ti, V, Nb, Ta, Mo or W, the gap in r²SCAN is typically 0 to 15% below the measured edge of absorption, by our tests."], "caution": "Some of these results are doubtful; see the notes after them.", "values": {"host_band_gap_eV": 4.75, "stable_charges": [2, 1, 0], "further_charges_may_be_stable": true, "transition_levels": [{"charges": "+2/+1", "above_valence_band_eV": 3.91, "below_conduction_band_eV": 0.84}, {"charges": "+1/0", "above_valence_band_eV": 4.05, "below_conduction_band_eV": 0.69}], "formation_energy_with_fermi_level_at_valence_band_top_eV": {"+2": -6.0, "+1": -2.09, "0": 1.96}, "formation_energy_with_fermi_level_in_mid_gap_eV": -1.25, "growth_for_these_energies": {"favours_the_defect": "most", "chemical_potentials_from_elements_at_0_K_eV": {"O": -3.61}, "in_equilibrium_with": ["elemental W", "solid La₆WO₁₂ from the Materials Project"]}, "opposite_growth": {"chemical_potentials_from_elements_at_0_K_eV": {"O": -1.1}, "in_equilibrium_with": ["O₂ gas at 1000 K and 1 bar"], "adds_to_formation_energy_eV": 2.51}, "unpaired_electrons": {"+2": 0, "+1": 1, "0": 0}, "capture_of_a_carrier": {"charge_before": 1, "captures": "hole", "zero_phonon_line_eV": 3.91, "relaxation_energy_eV": 1.33, "mean_phonon_energy_meV": 60, "huang_rhys_factor": 22.4, "classical_barrier_to_nonradiative_capture_eV": 1.24, "emission_peak_if_radiative_eV": 2.57, "emission_width_at_300_K_eV": 0.73}}, "structure": {"cell": {"a": 7.517, "b": 10.39, "c": 12.809}, "sites": [["La", "4a", 0.02, 0.2229, 0.4131], ["La", "4a", 0.0676, 0.0844, 0.9154], ["La", "4a", 0.2367, 0.0476, 0.1739], ["La", "4a", 0.2387, 0.5544, 0.3657], ["W", "4a", 0.0353, 0.3778, 0.1308], ["W", "4a", 0.051, 0.7287, 0.819], ["O", "4a", 0.0011, 0.2928, 0.8162], ["O", "4a", 0.0227, 0.5576, 0.7701], ["O", "4a", 0.0256, 0.2033, 0.081], ["O", "4a", 0.0286, 0.9433, 0.0704], ["O", "4a", 0.0496, 0.5451, 0.2069], ["O", "4a", 0.0986, 0.9474, 0.4814], ["O", "4a", 0.1514, 0.2485, 0.6107], ["O", "4a", 0.1746, 0.6571, 0.9351], ["O", "4a", 0.1747, 0.3042, 0.2485], ["O", "4a", 0.1768, 0.8821, 0.8505], ["O", "4a", 0.1788, 0.8518, 0.2943], ["O", "4a", 0.2509, 0.5897, 0.5556]], "relaxed_in": "r²SCAN", "starting_structure": "a calculated one from the Materials Project"}, "ground_state": {"method": "r²SCAN", "program": "our DFT code", "energy_above_hull_meV_per_atom": 7, "magnetic_order": "none"}, "notes_on_the_results": {"notes": ["Charges from +2 to 0 were calculated, in a supercell of 144 atoms whose images lie 12.8 Å apart. There, at one mean-value k-point, away from Γ, VASP relaxed nine defect structures with PBEsol, and then, with r²SCAN, the best at each charge that the defect held. A relaxation stops, often at its first step in the second functional, once it is predicted to gain under 4 meV more in the first or 8 meV in the second, and that gain is counted. One that runs out of steps may have up to 50 meV left. The size correction (after Kumagai and Oba) uses a static permittivity of 28 to 48 by axis. Of three sites it is on the one that is lowest at a charge of +2, by 0.34 and 1.20 eV in PBEsol. Its other charges were started only there, and on another site its levels may differ. Of the twelve sites that O has, only three were calculated.", "Aligned by the mean electrostatic potential, HSE06's valence-band top lies 0.69 eV below r²SCAN's, and its conduction-band bottom 0.43 eV above r²SCAN's, whose gap is 3.63 eV with the supercell's settings. These values leave out spin–orbit coupling, which narrows the ground state's gap by 0.09 eV. Unless it is said below, a deep level stays put while those edges move, so its depth changes by that edge's shift.", "At a charge of +2, its 2 nearest W (at first 1.99 to 2.28 Å away) move by 0.1 to 0.3 Å outwards. At a charge of +1, with one unpaired electron and 70% of the atoms' spin on one W, its 2 nearest W (at first 1.99 to 2.28 Å away) move by 0.1 to 0.3 Å outwards. At a charge of 0, its 2 nearest W (at first 1.99 to 2.28 Å away) move by up to 0.2 Å outwards.", "At a charge of +1 the defect can capture a hole from the valence-band top, which frees 3.91 eV. The atoms then move, by 5.1 amu^½ Å in mass-weighted distance, and give 1.33 eV to phonons, so the emission peaks at 2.57 eV. Of that relaxation, 0.27 eV is the correction for the cell's size, mostly for the ions' polarisation beyond it. The motion and its forces are only those within the cell. By the forces that set off that motion, the phonons' mean energy is 60 meV, and so the Huang–Rhys factor is 22. That makes the band 0.66 eV wide at half its height in the cold, and 0.73 eV at 300 K. The two states' parabolas cross 1.2 eV up, which is the classical barrier to capture without light. Any error in HSE06's gap passes into these energies. Stiff modes rule the phonons' mean energy, so the Huang–Rhys factor is a lower bound. The hole is taken from its band's edge, though by this method it first traps itself in this crystal, by 1.03 eV, which would lower the zero-phonon line by as much. In our tests in GaN, this method's emission peaks were 0.15 to 0.9 eV too low.", "No run was made at a negative charge, since the search stops where PBEsol shows no level of the defect's own for more electrons, so such a state isn't ruled out.", "O₂ is taken as no richer than at 1000 K and 1 bar, and all else is at 0 K. With the Fermi level less than 3.00 eV above the valence-band top its energy is below zero, so it would form until it had pushed the Fermi level back.", "The charge +1 is stable by only 0.07 eV, which is within this method's error, so it may not be stable at all. In such a compound of W, HSE06's gap may be too wide as well as too narrow, and the levels' depths err with it. The edges' error also passes into the formation energies of charged states, and of those with a shallow or localised carrier.", "The remaining notes are on the crystal's structure and ground state.", "The crystal lies 7 meV per atom above another structure of this formula, one from the Materials Project in space group P2_12_12_1 too but with its atoms arranged differently."]}, "run_times": {"this_property": ["Our DFT code, r²SCAN single point (72 atoms, 12 k-points): 78 s on 4 vCPUs (Intel Xeon Platinum 8259CL).", "Our DFT code, HSE06 single point with band energies (72 atoms, 4 k-points, bands at 5 k-points): 13 min on 32 vCPUs (AMD EPYC).", "Our DFT code, r²SCAN single point with band energies (72 atoms, 24 k-points, bands at 4 k-points): 2.6 min on 4 vCPUs (Intel Xeon 6975P-C).", "Our DFT code, r²SCAN DFPT Γ-point phonons, permittivity and Born charges with their ground state (72 atoms, 12 k-points, further k-points of its own for the field's response): 10 min on 16 vCPUs (AMD EPYC).", "pydefect, finite-size charge corrections, 10 runs: 2 to 4 s each on 4 vCPUs, summing to 29 s.", "Its runs, timed or not, include those on the perfect crystal, and any on an element, but not those behind its hull of competing phases."]}}